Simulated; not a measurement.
{"formula": "InTe", "space_group": "P-6m2", "property": "large polarons", "method": {"name": "r²SCAN+rVV10, by Fröhlich's model and Feynman's solution of it, from the band masses, the Born charges and the vibrations at Γ, with the response to a field in r²SCAN", "program": "dft", "known_error": "In our tests on six simple semiconductors and halides, the electrons' coupling lay within 20% of the value that follows from measurements in five (listed by Devreese, arXiv:cond-mat/0004497) and was half of it in CuCl (whose measured phonon we took from memory), and holes, edges of d or f bands and compounds of Pb, Bi or Po weren't tested."}, "notes": ["Spin–orbit coupling is left out. Where an edge is made of the levels of In or Te, other than s levels, it can change that carrier's mass severalfold, and the other values change with the mass.", "Masses are in electron masses, at the polar phonons' energy from each band edge, and α is the Fröhlich coupling. The model leaves out short-range forces, which can trap a carrier whatever its α.", "Here k is in the reciprocal vectors of the cell that is given.", "The remaining notes are on the crystal's structure and ground state.", "Without spin–orbit coupling, a narrow gap in r²SCAN+rVV10 of a compound of Sb, Te, Hg or Tl can be too wide as well as too narrow."], "caution": "Some of these results are doubtful; see the notes after them.", "structure": {"cell": {"a": 4.312, "c": 17.774}, "sites": [["In", "2g", 0, 0, 0.0782], ["In", "2h", "1/3", "2/3", 0.4218], ["Te", "2g", 0, 0, 0.3443], ["Te", "2i", "2/3", "1/3", 0.1558]], "relaxed_in": "r²SCAN+rVV10", "starting_structure": "a guess, made by putting other elements into another crystal's structure, and relaxing or resizing it with learned potentials"}, "values": {"electron_frohlich_coupling": 0.193, "electron_polaron_binding_meV": 3.8, "electron_polaron_mass_m_e": 0.1, "hole_frohlich_coupling": 0.367, "hole_polaron_binding_meV": 7.4, "hole_polaron_mass_m_e": 0.21, "mean_longitudinal_polar_phonon_meV": 20}, "ground_state": {"method": "r²SCAN+rVV10", "program": "dft", "energy_above_hull_meV_per_atom": 0, "magnetic_order": "none"}, "notes_on_the_results": {"notes": ["ε∞ is 8.55 and ε₀ is 10.7, and 1/ε∞ − 1/ε₀, as a mean over directions, is 0.0230. The longitudinal polar modes that screen most lie at about 20 meV.", "Electrons, at Γ: the conductivity mass is 0.099, and α uses ⟨√m⟩² = 0.099. Summed over the polar modes, α is 0.19, and with a mean phonon of 20 meV the length √(ħ/2mω) is 44.0 Å. The polaron is bound by 3.8 meV, and its mass is 0.10. Another valley at a point near k = (0.5, 0, 0.25), 0.06 eV further from the gap, is left out.", "Holes, at Γ: the conductivity mass is 0.19, and α uses ⟨√m⟩² = 0.31. Summed over the polar modes, α is 0.37, and with a mean phonon of 20 meV the length √(ħ/2mω) is 24.8 Å. The polaron is bound by 7.4 meV, and its mass is 0.21. With the band's anisotropy, the coupling is taken to add to the polaron's mass as α = 0.54 would in a round band. By direction and band, the masses run from about 0.069 to 0.98 or more, so one mass stands for them only roughly.", "The lowest vibration at Γ, at 17 cm⁻¹, is too near zero to tell whether the crystal would distort.", "With so narrow a calculated gap, ε∞ and a light band's mass can be far off, and the polarons' values with them."]}, "run_times": {"this_property": ["r²SCAN+rVV10 finite-difference Γ-point phonons with their ground state (8 atoms, 243 k-points): 58 s on 16 vCPUs (Intel Xeon).", "r²SCAN DFPT permittivity and Born charges with their ground state (8 atoms, 243 k-points, further k-points of its own for the field's response): 46 s on 16 vCPUs (AMD EPYC).", "r²SCAN+rVV10 single point with band energies, 2 runs (8 atoms, 98 k-points): 14 s (bands at 12 k-points) and 22 s (bands at 42 k-points) on 4 vCPUs (Intel Xeon).", "Together these used 30 vCPU-minutes."]}}